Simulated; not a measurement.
{"material": "amorphous Al₄₀Zr₂₇Hf₂₂Te₁₁ oxide", "family": "optical oxide films and glasses", "design": {"base": "Al", "second": "Te", "second_percent": 11, "third": "Hf", "third_percent": 22, "fourth": "Zr", "fourth_percent": 27}, "nominal_atomic_percent": {"Al": 14.29, "Hf": 7.86, "O": 64.29, "Te": 3.93, "Zr": 9.64}, "method": "One cell of this glass, which learned potentials quenched from the melt and DFT then relaxed. One cell's values scatter about the glass's. Springs kept the hot anions from pairing. So fast a quench leaves more disorder than a real glass has, and the composition may really crystallise or unmix. VASP then calculated the cells in r²SCAN+rVV10 at one k-point, without spin. A cell counts as relaxed if no force is over 0.15 eV/Å. A learned potential proposes how the ions follow a strain or a field, and directions in which it slides are pinned. That can leave one cell's modulus a fifth too high. The moduli are Voigt's averages, an upper bound. Neighbours are counted within 1.32 times the cation's usual distance to its three nearest anions, and their means are over the cations. The mean bond length averages each kind of bond's median. The formation energy is from the elements' crystals and molecules, whose runs had their own cutoff and k-meshes, with no correction. The electrons' responses are plain r²SCAN's. The spectrum is of independent electrons on a finer mesh, with the empty bands raised by HSE06's shift. Tauc's line is fitted where α is 30,000 to 200,000 per cm, and no gap is given where it ends well below the cells' lowest transitions. The index is at 633 nm, from ε∞ in a finite field, with that spectrum's dispersion.", "check_against_measurements": {"summary": "Against measurements on dense films and bulk glasses of oxides and oxynitrides, this method's mean error, and its root-mean-square error in a change, were: density 1% low and 5% (45 cases); Young's modulus 18% low and 21% (29 cases); index 1% high and 3% (34 cases); dielectric constant κ 3% low and 37% (76 cases); Tauc gap 13% low and 23% (31 cases, and 1 with no value). Over amorphous materials of all sorts, they were 1% high and 2% for 50 bond lengths, and 1% high and 13% for 53 coordination numbers. No formation energy or thermal conductivity was compared.", "properties": {"density": {"bar": "met", "least_change_taken_as_resolved": "12%"}, "Young's modulus": {"bar": "missed, with an error in a change of 21% (23% among films), against a bar of 11% and 64% for predicting no change", "least_change_taken_as_resolved": "26%"}, "refractive index": {"bar": "missed, with an error in a change of 4.1% among films, against a bar of 3.5% and 19% for predicting no change", "least_change_taken_as_resolved": "7%"}, "dielectric constant κ": {"bar": "missed, with an error in a change of 37% (45% among films), against a bar of 15% and 90% for predicting no change", "least_change_taken_as_resolved": "57%"}, "Tauc gap": {"bar": "missed, with an error in a change of 23%, against a bar of 9% and 39% for predicting no change", "least_change_taken_as_resolved": "26%"}, "mean bond length": {"bar": "missed, with an error in a change of 2.7% among films, against a bar of 2% and 22% for predicting no change", "least_change_taken_as_resolved": "4%"}, "mean coordination number": {"bar": "missed, with an error in a change of 13% (15% among films), against a bar of 10% and 69% for predicting no change", "least_change_taken_as_resolved": "17%"}}}, "atoms_in_the_cell": {"Al": 14, "Hf": 8, "O": 63, "Te": 4, "Zr": 9}, "density_g_per_cm3": 5.83, "youngs_modulus_gpa": 130.4, "mean_coordination": 5.543, "mean_bond_length_angstrom": 2.009, "formation_energy_ev_per_atom": -3.188, "bulk_modulus_gpa": 107.86, "shear_modulus_gpa": 50.212, "failures": [], "structure_from_the_learned_potential": {"cubic_cell_side_angstrom": 10.572, "positions_angstrom": {"Al": [[1.781, 2.227, 0.292], [2.743, 3.07, 8.175], [9.694, 4.34, 9.119], [5.858, 9.169, 5.511], [2.159, 9.694, 1.889], [8.149, 0.381, 6.06], [7.396, 6.461, 7.62], [8.491, 6.577, 2.524], [2.06, 8.603, 5.877], [2.804, 6.474, 2.772], [8.414, 7.75, 5.591], [0.245, 7.601, 3.676], [4.279, 9.165, 3.443], [8.905, 9.53, 1.177]], "Hf": [[2.628, 5.304, 5.45], [3.595, 4.481, 0.251], [4.628, 0.76, 0.486], [6.076, 9.722, 8.516], [1.566, 10.427, 8.865], [0.097, 5.028, 1.236], [5.758, 5.808, 4.417], [4.43, 6.698, 7.713]], "O": [[5.609, 10.298, 4.005], [3.339, 5.914, 9.289], [1.568, 3.827, 4.46], [1.657, 1.281, 4.974], [9.35, 10.47, 2.616], [7.258, 6.343, 5.795], [3.859, 5.41, 3.678], [3.797, 10.426, 2.102], [10.18, 10.307, 8.487], [6.754, 6.316, 2.819], [4.32, 3.501, 9.155], [2.369, 9.811, 7.137], [5.731, 1.935, 1.602], [0.392, 8.737, 5.255], [9.847, 0.789, 5.932], [8.946, 4.753, 2.625], [5.381, 4.814, 0.939], [6.433, 3.848, 4.043], [0.876, 9.005, 2.845], [10.103, 2.132, 3.741], [2.197, 5.484, 1.432], [3.241, 2.715, 1.35], [8.489, 0.449, 0.296], [3.843, 8.382, 8.995], [2.886, 1.06, 9.992], [5.663, 9.679, 10.535], [9.807, 8.563, 0.088], [5.999, 5.734, 8.401], [10.304, 6.771, 2.084], [5.879, 8.106, 7.183], [1.621, 6.582, 4.087], [5.147, 7.88, 4.49], [9.107, 7.324, 4.075], [1.949, 3.568, 9.745], [7.362, 8.052, 9.406], [1.819, 1.593, 7.621], [7.95, 6.064, 0.61], [8.81, 7.728, 7.287], [7.682, 8.389, 1.727], [7.658, 9.35, 5.444], [3.341, 8.059, 2.293], [1.928, 4.122, 6.963], [7.953, 2.439, 2.32], [7.665, 0.199, 7.79], [10.102, 2.987, 8.077], [4.02, 2.007, 4.258], [6.974, 3.184, 9.814], [9.312, 3.66, 0.209], [5.15, 10.383, 6.666], [0.298, 1.3, 10.374], [0.817, 3.14, 1.665], [5.497, 1.117, 9.077], [1.958, 9.469, 0.143], [8.68, 5.56, 8.443], [7.43, 1.652, 5.049], [3.056, 9.559, 4.721], [0.117, 5.7, 9.899], [1.121, 8.073, 8.704], [4.526, 5.34, 6.162], [1.34, 0.776, 2.331], [9.569, 4.014, 5.694], [4.135, 2.403, 7.06], [2.665, 7.079, 6.498]], "Te": [[5.846, 2.838, 8.242], [6.547, 7.429, 0.499], [2.425, 7.612, 10.053], [9.165, 1.189, 9.139]], "Zr": [[8.484, 3.419, 4.206], [9.745, 1.756, 1.718], [5.903, 1.712, 3.602], [9.696, 7.428, 9.121], [3.378, 0.776, 6.118], [7.201, 3.979, 1.051], [0.434, 2.73, 6.158], [2.262, 2.437, 3.249], [0.21, 0.007, 4.154]]}}, "structure_relaxed_by_dft": {"cubic_cell_side_angstrom": 10.569, "positions_angstrom": {"Al": [[1.767, 2.232, 0.277], [2.748, 3.065, 8.175], [9.663, 4.338, 9.126], [5.864, 9.152, 5.53], [2.172, 9.696, 1.892], [8.151, 0.366, 6.071], [7.378, 6.487, 7.63], [8.492, 6.567, 2.522], [2.051, 8.6, 5.887], [2.808, 6.483, 2.765], [8.434, 7.747, 5.595], [0.244, 7.598, 3.667], [4.281, 9.176, 3.458], [8.875, 9.517, 1.174]], "Hf": [[2.634, 5.297, 5.426], [3.574, 4.497, 0.237], [4.613, 0.823, 0.49], [6.009, 9.693, 8.559], [1.536, 10.454, 8.866], [0.095, 5.018, 1.237], [5.765, 5.802, 4.427], [4.437, 6.683, 7.685]], "O": [[5.602, 10.302, 4.044], [3.327, 5.932, 9.263], [1.586, 3.814, 4.446], [1.658, 1.269, 4.968], [9.339, 10.457, 2.602], [7.273, 6.335, 5.791], [3.872, 5.421, 3.664], [3.804, 10.464, 2.12], [10.145, 10.3, 8.479], [6.75, 6.284, 2.799], [4.32, 3.505, 9.155], [2.348, 9.813, 7.142], [5.734, 2.013, 1.598], [0.387, 8.725, 5.251], [9.842, 0.791, 5.928], [8.949, 4.742, 2.625], [5.364, 4.846, 0.912], [6.435, 3.844, 4.044], [0.884, 9.006, 2.845], [10.118, 2.125, 3.727], [2.194, 5.494, 1.429], [3.247, 2.701, 1.319], [8.467, 0.44, 0.273], [3.909, 8.398, 8.958], [2.887, 1.082, 9.958], [5.624, 9.714, 10.567], [9.789, 8.565, 0.086], [5.986, 5.688, 8.373], [10.303, 6.767, 2.077], [5.92, 8.069, 7.184], [1.613, 6.568, 4.073], [5.156, 7.875, 4.49], [9.103, 7.321, 4.067], [1.941, 3.576, 9.731], [7.307, 8.025, 9.422], [1.814, 1.595, 7.615], [7.93, 6.04, 0.608], [8.819, 7.738, 7.292], [7.675, 8.351, 1.725], [7.661, 9.342, 5.44], [3.341, 8.082, 2.308], [1.955, 4.12, 6.952], [7.951, 2.411, 2.339], [7.649, 0.153, 7.804], [10.108, 3.01, 8.067], [4.032, 2.01, 4.269], [6.956, 3.228, 9.805], [9.302, 3.642, 0.225], [5.119, 10.338, 6.698], [0.296, 1.285, 10.355], [0.826, 3.136, 1.661], [5.525, 1.148, 9.093], [1.997, 9.484, 0.133], [8.661, 5.577, 8.456], [7.436, 1.646, 5.061], [3.05, 9.553, 4.729], [0.099, 5.695, 9.907], [1.158, 8.068, 8.726], [4.532, 5.318, 6.145], [1.338, 0.775, 2.311], [9.585, 4.029, 5.678], [4.143, 2.388, 7.076], [2.678, 7.074, 6.484]], "Te": [[5.846, 2.862, 8.242], [6.53, 7.372, 0.528], [2.488, 7.648, 10.041], [9.107, 1.16, 9.117]], "Zr": [[8.496, 3.408, 4.204], [9.749, 1.747, 1.7], [5.916, 1.72, 3.609], [9.707, 7.425, 9.114], [3.38, 0.771, 6.113], [7.167, 3.944, 1.07], [0.438, 2.736, 6.173], [2.277, 2.418, 3.244], [0.206, 0.007, 4.145]]}}, "run_times": ["melt and quench on the learned potential PET-MAD-S 1.6 (with VASP's single points, to correct its pressure), 6 runs (98 to 101 atoms): 7,493 to 9,624 s each on 4 vCPUs (AMD EPYC).", "r²SCAN+rVV10 relaxation in VASP, 6 runs (98 to 101 atoms): 387 to 886 s each on 16 vCPUs (AMD EPYC).", "r²SCAN response to a field in VASP, 4 runs (98 to 101 atoms): 779 to 1,968 s each on 16 vCPUs (AMD EPYC, Intel Xeon).", "r²SCAN+rVV10 force constants in VASP, 4 runs (98 to 101 atoms): 548 to 739 s each on 16 vCPUs (AMD EPYC).", "r²SCAN+rVV10 elastic constants in VASP, 6 runs (98 to 101 atoms): 669 to 1,739 s each on 16 vCPUs (AMD EPYC).", "HSE06 levels in VASP, 4 runs (98 to 101 atoms): 142 to 216 s each on 16 vCPUs (AMD EPYC, Intel Xeon).", "r²SCAN optical spectrum in VASP, 4 runs (98 to 101 atoms): 504 to 908 s each on 16 vCPUs (AMD EPYC)."]}